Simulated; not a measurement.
{"formula": "ZnFe2(SeO3)4", "space_group": "Pc", "property": "Bader charges", "method": {"name": "r²SCAN+U (U = 2.5 eV on Fe), with Bader's analysis of the density", "program": "our DFT code", "known_error": "In our tests on over 100 crystals, our DFT code's and VASP's mean charges of an element differed by 0.01 e in the median, and by about 0.3 e at most, in perchlorates, where our DFT code's match a calculation with all the electrons."}, "notes": ["Sites are numbered by element in the order of the structure's list, and are given only where an element's atoms differ by 0.05 e or more.", "A Bader charge is not an oxidation state: in a salt it's usually smaller, and in an alloy it also counts how the atoms share the space.", "Our own script averages the atoms' charges, and gives any maximum of the density on a bond between two like atoms of a non-metal or metalloid to those atoms.", "The remaining notes are on the crystal's structure and ground state.", "In our tests on oxides, the gap in r²SCAN with a U missed measured ones by 0.5 eV on average, and was about as often too wide as too narrow.", "r²SCAN+U can choose the wrong magnetic order, or give one to a crystal that really has none."], "structure": {"cell": {"a": 8.223, "b": 8.033, "c": 8.091, "beta": 92.26}, "sites": [["Zn", "2a", 0.0002, 0.0997, -0.0005], ["Fe", "2a", 0.1629, 0.2621, 0.4055], ["Fe", "2a", 0.6539, 0.2367, 0.8989], ["Se", "2a", 0.3408, 0.0685, 0.1081], ["Se", "2a", 0.4835, 0.4419, 0.5748], ["Se", "2a", 0.7485, 0.1798, 0.3203], ["Se", "2a", 0.9722, 0.4026, 0.7066], ["O", "2a", 0.046, 0.4688, 0.3573], ["O", "2a", 0.1431, 0.305, 0.6476], ["O", "2a", 0.175, 0.19, 0.165], ["O", "2a", 0.2235, 0.0169, 0.449], ["O", "2a", 0.3886, 0.3361, 0.4132], ["O", "2a", 0.4436, 0.215, 0.0086], ["O", "2a", 0.5855, 0.2795, 0.667], ["O", "2a", 0.6393, 0.008, 0.3497], ["O", "2a", 0.6405, 0.4711, 0.9713], ["O", "2a", 0.7981, 0.164, 0.1148], ["O", "2a", 0.8945, 0.2477, 0.8301], ["O", "2a", 0.9347, 0.1291, 0.4134]], "relaxed_in": "r²SCAN+U (U = 2.5 eV on Fe)", "starting_structure": "a calculated one from the Materials Project"}, "values": {"mean_charges_e": {"Zn": 1.41, "Fe": 2.0, "Se": 2.12, "O": -1.16}, "charges_of_unlike_sites_e": {"O1": -1.17, "O2": -1.13, "O3": -1.15, "O4": -1.16, "O5": -1.14, "O6": -1.15, "O7": -1.14, "O8": -1.15, "O9": -1.15, "O10": -1.19, "O11": -1.18, "O12": -1.18}, "mean_basin_volumes_Å3": {"Zn": 10.7, "Fe": 7.7, "Se": 15.4, "O": 14.9}}, "ground_state": {"method": "r²SCAN+U", "program": "our DFT code", "energy_above_hull_meV_per_atom": 1, "magnetic_order": "antiferromagnetic"}, "run_times": {"this_property": ["Our DFT code, r²SCAN+U single point with Bader charges (38 atoms, 90 k-points, spin-polarised): 3.4 min on 16 vCPUs (AMD EPYC)."]}}